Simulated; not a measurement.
{"formula": "Co2TaSe3", "space_group": "P2_1/m", "property": "altermagnetism and spin splitting", "method": {"name": "r²SCAN+rVV10", "program": "dft", "known_error": "Its classing of a given order agreed with a second analysis for all 137 antiferromagnets in our tests, so it is as sure as the calculated order and structure."}, "notes": ["The values leave out spin–orbit coupling.", "The remaining notes are on the crystal's structure and ground state.", "r²SCAN+rVV10 can give a metal moments that are too large, or that the real one lacks, and can choose the wrong order.", "r²SCAN puts the magnetic metals Cr, Fe and Co too low in energy beside many of their compounds, so this crystal's energy above the hull may be too high."], "caution": "The crystal's structure or ground state is in some doubt; see the notes after the results.", "structure": {"cell": {"a": 6.977, "b": 3.612, "c": 9.619, "beta": 103.17}, "sites": [["Co", "2e", 0.0447, 0.25, 0.4283], ["Co", "2e", 0.6114, 0.25, 0.0843], ["Ta", "2e", 0.2066, 0.25, 0.7006], ["Se", "2e", 0.5637, 0.25, 0.8266], ["Se", "2e", 0.7252, 0.25, 0.4919], ["Se", "2e", 0.9617, 0.25, 0.171]], "relaxed_in": "r²SCAN+rVV10", "starting_structure": "a calculated one from the Alexandria database"}, "values": {"is_altermagnet": false, "largest_spin_moment_within_a_sphere_μB": 1.78}, "ground_state": {"method": "r²SCAN+rVV10", "program": "dft", "energy_above_hull_meV_per_atom": 75, "magnetic_order": "antiferromagnetic", "kind_of_order_is_decided_in_this_method": false}, "notes_on_the_results": {"notes": ["In the calculated order, spins are parallel out to 2.44 Å, and opposed in all of the Co2–Co2 pairs at 2.68 Å and in none of the Co1–Co1 pairs at 3.61 Å. An element's sites are numbered as they come in the structure. The real crystal's pattern can be another.", "It isn't an altermagnet, since a translation takes one spin's atoms to the other's, which makes the two spins' bands the same at every k-point. None of the orders that were searched is one.", "The remaining notes are on the crystal's structure and ground state.", "The magnetic order is undecided, since the lowest states are too close to rank with confidence.", "Against the structure on which the magnetic orders were first compared, the lowest one's relaxation strains the crystal by up to 1.7% and shifts atoms by up to 0.15 Å.", "The ground state's bands, in r²SCAN+rVV10, touch or overlap only slightly, and that functional can close a real gap."]}}